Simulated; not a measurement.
{"formula": "Sc4AuSnN2", "space_group": "P-6m2", "property": "Mössbauer parameters", "of": {"nucleus": "197Au"}, "method": {"name": "r²SCAN", "program": "dft", "known_error": "Those of linear gold(I) were 11 to 38% too small, and those of square-planar gold(III) up to 1.9 mm/s off, most of all where the measured one is near zero."}, "notes": ["Spin–orbit coupling is left out, which can move the gradients at and beside Au and Sn. In our tests it moved some heavy elements' by next to nothing, and Bi's in Bi₂Se₃ by over half.", "The line was fitted to shifts from −1.47 to +2.45 mm/s, so one outside that range may be further off."], "values": {"sites": {"Au": {"isomer_shift_mm_per_s": null, "quadrupole_splitting_mm_per_s": -3.54, "Vzz_1e21_V_per_m2": -33.3, "asymmetry": 0, "Vzz_axis": "along c"}}}, "structure": {"cell": {"a": 3.276, "c": 14.092}, "sites": [["Sc", "2g", 0, 0, 0.327], ["Sc", "2h", "1/3", "2/3", 0.1541], ["Au", "1a", 0, 0, 0], ["Sn", "1d", "1/3", "2/3", 0.5], ["N", "2i", "2/3", "1/3", 0.2471]], "relaxed_in": "r²SCAN", "starting_structure": "a calculated one from the Open Quantum Materials Database"}, "ground_state": {"method": "r²SCAN", "program": "dft", "energy_above_hull_meV_per_atom": 123, "magnetic_order": "none"}, "notes_on_the_results": {"notes": ["The parameters are for atoms at rest. Velocities are for the γ ray of 77.3 keV. The splitting has the sign of eQVzz, for the ground level's tabulated quadrupole moment Q of +547 mb (Stone, IAEA, INDC(NDS)-0833, 2021).", "At Au the isomer shift comes out as +6.40 mm/s.", "By Löwdin's projections in the DFT code, Au's d orbitals hold 9.63 electrons, and dxy + dx²−y² − (dxz + dyz)/2 − dz² is +0.07, with z along the axis of Vzz. These counts move charge from anions to cations, so they compare only between sites with like neighbours, and to about 0.03 electron. A positive imbalance makes Vzz more positive, but uneven p orbitals, which aren't counted, often outweigh it.", "The isomer shift is against a source in Pt, from the density at the nucleus by a straight line that is fitted to the measured shifts of 12 sites. It misses those by nearly a fifth of their range, so the shift isn't given as a value."]}, "run_times": {"this_property": ["r²SCAN single point with electric field gradients (8 atoms, 3,750 k-points): 1.7 min on 4 vCPUs (Intel Xeon).", "r²SCAN single point with electric field gradients on a coarser k-mesh as a check (8 atoms, 1,805 k-points): 56 s on 4 vCPUs (Intel Xeon).", "r²SCAN single point (8 atoms, 900 k-points): 43 s on 4 vCPUs (Intel Xeon).", "Together these used 13 vCPU-minutes."]}}